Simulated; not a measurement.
{"formula": "Tl2HgReCl8", "space_group": "P-1", "property": "relaxed structure and formation energy", "method": {"name": "r²SCAN+rVV10", "program": "our DFT code"}, "notes": ["The values with spin–orbit coupling rest on a further run, with no atom moved and the spins started along c. All the others leave it out. In our tests on six compounds, our DFT code and VASP differed by 0.01 eV per atom on average in the coupling's effect on the formation energy.", "The hull is built from a list of measured and predicted phases of these elements, in the same method. Most of those were relaxed by a learned potential and then loosely by DFT, which in a few left the potential's cell as it was.", "In our tests the cohesive energies of 22 transition metals missed by 0.4 eV per atom on average, and a compound carries its elements' errors in proportion.", "Without spin–orbit coupling, which lowers free atoms of Tl, Pb, Bi and Po, the cohesive energy is too high.", "A label such as Cl1 counts that element's sites, in the structure's order.", "Our list of phases has no other structure of this formula, so none was compared.", "Its gap is called direct or indirect in the zone of the magnetic cell, which is twice as large as the crystal's primitive cell and folds its bands.", "Without a U, the gap in r²SCAN+rVV10 of a compound with moments on an open d shell can be several times too narrow.", "With spin–orbit coupling a gap in r²SCAN+rVV10 is usually too narrow, so it needn't be nearer the real one than the gap without.", "The magnetic orders were compared without spin–orbit coupling, which is strong on Re, and can change which is lowest.", "r²SCAN+rVV10 can choose the wrong magnetic order, or give one to a crystal that really has none."], "values": {"formation_energy_eV_per_atom": -1.04, "energy_above_hull_meV_per_atom": 41, "cohesive_energy_eV_per_atom": 3.04, "band_gap_eV": 1.8, "gap_is_direct": false, "least_direct_gap_eV": 1.86, "density_g_per_cm3": 5.26, "volume_Å3_per_atom": 28.39, "magnetic_order": "antiferromagnetic", "kind_of_order_is_decided_in_this_method": true, "net_moment_μB_per_formula_unit": 0.0, "formation_energy_with_spin_orbit_eV_per_atom": -1.003, "band_gap_with_spin_orbit_eV": 1.62, "dimensions_of_bonding": 3, "is_polar": false, "nearest_neighbours_Å": {"Hg–Cl": 2.3, "Re–Cl": 2.36, "Tl–Cl": 3.11}, "neighbours": {"Tl": "9 Cl at 3.11 to 3.52 Å [1 more Cl at 3.97 Å]", "Hg": "4 Cl (2 at 2.30 and 2 at 3.16 Å, the nearest two 180° apart) [HgCl₄, flat, with angles of 90 and 180°; 2 more Cl at 3.46 Å]", "Re": "6 Cl (4 at 2.36 and 2 at 2.37 Å) [ReCl₆ octahedron]", "Cl1": "1 Re at 2.36 Å and 3 Tl (1 at 3.11, 1 at 3.32 and 1 at 3.39 Å)", "Cl2": "1 Hg at 2.30 Å and 2 Tl at 3.19 and 3.29 Å", "Cl3": "1 Re at 2.36 Å, 1 Hg at 3.16 Å and 2 Tl at 3.24 and 3.26 Å", "Cl4": "1 Re at 2.37 Å and 2 Tl at 3.44 and 3.52 Å"}, "lowest_mixture_of_other_formulas": [{"formula": "Tl2ReCl6", "space_group": "Fm-3m", "share_of_atoms": 0.75, "formation_energy_eV_per_atom": -1.159, "structure_is_from": "Alexandria"}, {"formula": "HgCl2", "space_group": "Pnma", "share_of_atoms": 0.25, "formation_energy_eV_per_atom": -0.845, "structure_is_from": "the Materials Project"}], "energy_above_that_mixture_meV_per_atom": 41}, "structure": {"cell": {"a": 6.607, "b": 6.848, "c": 8.934, "alpha": 74.37, "beta": 71.22, "gamma": 64.26}, "sites": [["Tl", "2i", 0.3782, 0.3944, 0.3137], ["Hg", "1a", 0, 0, 0], ["Re", "1b", 0, 0, 0.5], ["Cl", "2i", 0.148, 0.6285, 0.6147], ["Cl", "2i", 0.1849, 0.6284, 0.9999], ["Cl", "2i", 0.2089, 0.0831, 0.6279], ["Cl", "2i", 0.3105, 0.9326, 0.2697]], "relaxed_in": "r²SCAN+rVV10", "before_relaxation": {"source": "a calculated one from the Alexandria database", "space_group": "P-1", "cell": {"a": 6.773, "b": 7.129, "c": 9.117, "alpha": 76, "beta": 75.2, "gamma": 68.52}, "sites": [["Tl", "2i", 0.3864, 0.3683, 0.3175], ["Hg", "1a", 0, 0, 0], ["Re", "1b", 0, 0, 0.5], ["Cl", "2i", 0.1566, 0.6455, 0.5884], ["Cl", "2i", 0.2073, 0.658, 0.9979], ["Cl", "2i", 0.2206, 0.0771, 0.6268], ["Cl", "2i", 0.2666, 0.9795, 0.2715]]}}, "notes_on_the_results": {"notes": ["DFT reaches this structure both by itself and after a learned potential has taken the relaxation's first steps. No distortion of lower symmetry was looked for, except any that an order of spins or orbitals brings, so the crystal may be unstable against one.", "Through its 9 Cl, Tl shares a face with 1 Re, edges with 4 Tl, 1 Hg and 2 Re, and corners with 4 Tl and 2 Hg. Through its 4 Cl, Hg shares edges with 2 Tl, and corners with 4 Tl and 2 Re. Through its 6 Cl, Re shares faces with 2 Tl, edges with 4 Tl, and corners with 2 Hg.", "The formation energy is relative to hcp Tl, solid Hg, hcp Re and Cl₂ molecules."], "on_the_method": {"known_error": "On compounds with a large volume per atom in our tests, it missed measured formation enthalpies by 0.06 eV per atom and volumes by 1.7% on average. Its competing phases and elements may have used any of our builds. Put on one zero, their energies agreed within 0.13 meV per atom in nine of ten, but about one magnetic run in fifty ended in another state."}}, "run_times": {"relaxation_and_ground_state": ["The learned potential PET-MAD, first guess at the structure, which DFT may not use (12 atoms): 10 s on 4 vCPUs (AMD EPYC).", "Our DFT code, r²SCAN+rVV10 single point, 21 runs (spin-polarised): from 4 s (24 atoms, 12 k-points, light settings) to 19 s (24 atoms, 30 k-points, light settings) on 16 vCPUs, summing to 2.8 min.", "Our DFT code, r²SCAN+rVV10 single point, 3 runs (12 atoms, 18 k-points, light settings): from 12 s to 19 s (spin-polarised) on 4 vCPUs (Intel Xeon), summing to 49 s.", "Our DFT code, r²SCAN+rVV10 relaxation, 6 runs (spin-polarised): from 6 s (12 atoms, 18 k-points, 2 steps) to 57 s (24 atoms, 72 k-points, 3 steps) on 16 vCPUs, summing to 2.9 min.", "Our DFT code, r²SCAN+rVV10 single point with band energies, 3 runs (24 atoms, spin-polarised): from 17 s (12 k-points, bands at 11 k-points) to 33 s (72 k-points, bands at 77 k-points) on 16 vCPUs, summing to 76 s.", "Our DFT code, r²SCAN+rVV10+SOC single point with band energies, 2 runs (24 atoms, 12 k-points): 20 s (bands at 11 k-points) and 89 s (with a search for the band edges over many further k-points) on 16 vCPUs.", "Together these used 2.4 vCPU-hours."]}}